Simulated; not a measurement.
{"formula": "KNp(SO4)2", "space_group": "P-1", "property": "surface energy and band edges", "of": {"face": "(0 1 -1)", "termination": "O, with SO at 0.80 Å beneath it as cut"}, "method": {"name": "r²SCAN on a slab", "program": "dft"}, "notes": ["The cut isn't flat, but goes round some atoms.", "The cut breaks 9.8 K–O (2.70 to 3.10 Å), 3.3 Np–O (2.49 Å) and 3.3 S–O (1.47 Å) bonds per nm², for the two new faces together.", "The slab is bare and stoichiometric. A learned potential (PET-OMat) chose its cut and starting positions, from which r²SCAN relaxed it.", "The values leave out spin–orbit coupling.", "The remaining notes are on the crystal's structure and ground state.", "A partly filled 5f shell has several states in r²SCAN, and a calculation can end in one that is up to 0.1 eV per atom above the lowest, with another gap and another ranking of the magnetic orders.", "The ground state's moments on neptunium are the spins alone, without the orbital moments that spin–orbit coupling brings. The real moments on neptunium, and their order, may be quite different, or they may vanish.", "r²SCAN puts the filled 5f levels of neptunium too high and the empty ones too low, so the real gap may be much wider than r²SCAN's, as it was by 1.5 to 2 eV in our tests of three dioxides.", "With spin–orbit coupling a gap in r²SCAN is usually too narrow, so it needn't be nearer the real one than the gap without.", "r²SCAN can choose the wrong magnetic order, or give one to a crystal that really has none."], "caution": "Some of these results are doubtful; see the notes after them.", "values": {"surface_energy_J_per_m2": null, "ionisation_energy_eV": null, "electron_affinity_eV": null}, "structure": {"cell": {"a": 5.437, "b": 7.007, "c": 8.382, "alpha": 86.26, "beta": 88.03, "gamma": 88.44}, "sites": [["K", "2i", 0.248, 0.348, 0.1808], ["Np", "2i", 0.3183, 0.1801, 0.6969], ["S", "2i", 0.224, 0.6927, 0.547], ["S", "2i", 0.2409, 0.8276, 0.0707], ["O", "2i", 0.0152, 0.716, 0.1041], ["O", "2i", 0.0275, 0.2267, 0.4794], ["O", "2i", 0.2153, 0.549, 0.6825], ["O", "2i", 0.2312, 0.9255, 0.9108], ["O", "2i", 0.2694, 0.9612, 0.199], ["O", "2i", 0.3275, 0.6107, 0.4008], ["O", "2i", 0.3911, 0.8515, 0.5793], ["O", "2i", 0.4616, 0.6963, 0.0778]], "relaxed_in": "r²SCAN", "starting_structure": "a measured one from the Crystallography Open Database", "slab": {"atoms": 72, "thickness_A": 15.6, "surface_cell": {"a": 5.44, "b": 11.27, "gamma": 92.4}}}, "ground_state": {"method": "r²SCAN", "program": "dft", "energy_above_hull_meV_per_atom": 0, "magnetic_order": "ferromagnetic", "kind_of_order_is_decided_in_this_method": false}, "notes_on_the_results": {"notes": ["The slab, or the cell that it's set against, may not have kept the crystal's state of spins and orbitals, since the slab has under a quarter of that cell's gap. So its figures are unreliable, and none is given as a value.", "The remaining notes are on the crystal's structure and ground state.", "The magnetic order is undecided, since the lowest states are too close to rank with confidence."], "on_the_method": {"known_error": "None applies, since it gives no value."}}, "run_times": {"this_property": ["The learned potential PET-OMat, first guess at the structure, which DFT may not use (24 atoms): 19 s on 4 vCPUs (AMD EPYC).", "The learned potential PET-OMat, screening and relaxations of candidate slabs, 4 runs: from 2.3 min (at most 96 atoms, 1 face) to 14 min (at most 96 atoms, 12 faces) on 16 vCPUs (AMD EPYC), summing to 24 min.", "r²SCAN relaxation in a fixed cell, 6 runs (spin-polarised, cell with vacuum): from 12 min (48 atoms, 6 k-points, 10 steps) to 57 min (72 atoms, 28 k-points, 5 steps) on 16 vCPUs (Intel Xeon), summing to 3.1 h.", "r²SCAN relaxation in a fixed cell, 2 runs (spin-polarised, cell with vacuum): 90 min (48 atoms, 9 k-points, 25 steps) and 92 min (72 atoms, 6 k-points, 15 steps) on 32 vCPUs (Intel Xeon).", "r²SCAN single point, 8 runs (spin-polarised): from 44 s (24 atoms, 48 k-points) to 52 min (72 atoms, 50 k-points, cell with vacuum) on 16 vCPUs, summing to 1.9 h.", "r²SCAN single point with band energies, 2 runs (spin-polarised): 56 s (24 atoms, 24 k-points, bands at 1 k-point) and 14 min (72 atoms, 12 k-points, bands at 29 k-points, cell with vacuum) on 16 vCPUs (Intel Xeon).", "HSE06 single point with band energies, 2 runs (24 atoms, 24 k-points, bands at 3 k-points, spin-polarised): 11 min each on 16 vCPUs (Intel Xeon).", "PBEsol+U single point, 2 runs (24 atoms, 8 k-points, spin-polarised): 12 to 29 s each on 4 vCPUs (AMD EPYC).", "PBEsol+U search for the lowest filling of the orbitals (24 atoms, 8 k-points, spin-polarised, light settings): 62 s on 4 vCPUs (AMD EPYC).", "HSE06 single point (48 atoms, 6 k-points, spin-polarised, cell with vacuum): 92 min on 16 vCPUs (Intel Xeon).", "Together these used 217 vCPU-hours.", "These runs were for 3 cuts of its faces together."]}}